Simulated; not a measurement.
{"formula": "MgAuSn", "space_group": "F-43m", "property": "relaxed structure and formation energy", "method": {"name": "r²SCAN", "program": "our DFT code", "known_error": "On alloys and other crystals with few anions or none in our tests, it missed measured formation enthalpies by 0.05 eV per atom and volumes by 1.5% on average."}, "notes": ["A learned potential took the relaxation's first steps, and DFT finished it. No distortion of lower symmetry was looked for, except any that an order of spins or orbitals brings, so the crystal may be unstable against one.", "The values with spin–orbit coupling rest on a further run, with no atom moved. All the others leave it out. In our tests on six compounds, our DFT code and VASP differed by 0.01 eV per atom on average in the coupling's effect on the formation energy.", "The hull is built from a list of measured and predicted phases of these elements, in the same method. Most of those were relaxed by a learned potential and then loosely by DFT, which in a few left the potential's cell as it was.", "In our tests the cohesive energies of 22 transition metals missed by 0.4 eV per atom on average, and a compound carries its elements' errors in proportion.", "The states at the Fermi level are averaged over about 0.1 eV.", "The formation energy is relative to hcp Mg, fcc Au and grey Sn.", "Our list of phases has no other structure of this formula, so none was compared.", "r²SCAN puts grey tin, the reference for Sn, about 0.1 eV per atom too far below white tin, the metal (against the real difference in Mehl et al., arXiv:2010.07168). So a metal's formation energy can be about 0.1 eV too high for each Sn atom, as our fit to measured intermetallics also finds, with a wide scatter. That changes its energy above the hull only where elemental Sn is a competing phase."], "values": {"formation_energy_eV_per_atom": -0.473, "energy_above_hull_meV_per_atom": 0, "cohesive_energy_eV_per_atom": 3.27, "band_gap_eV": 0.0, "states_at_fermi_level_per_eV_per_atom": 0.33, "unenhanced_sommerfeld_coefficient_mJ_per_K2_per_mol_of_atoms": 0.78, "density_g_per_cm3": 8.46, "volume_Å3_per_atom": 22.25, "magnetic_order": "none", "formation_energy_with_spin_orbit_eV_per_atom": -0.496, "band_gap_with_spin_orbit_eV": 0.0, "states_at_fermi_level_with_spin_orbit_per_eV_per_atom": 0.32, "dimensions_of_bonding": 3, "is_polar": false, "nearest_neighbours_Å": {"Au–Sn": 2.79, "Mg–Au": 2.79}, "neighbours": {"Mg": "4 Au at 2.79 Å and 6 Sn at 3.22 Å", "Au": "4 Mg at 2.79 Å and 4 Sn at 2.79 Å", "Sn": "4 Au at 2.79 Å and 6 Mg at 3.22 Å"}, "lowest_mixture_of_other_formulas": [{"formula": "MgAu", "space_group": "Pm-3m", "share_of_atoms": 0.667, "formation_energy_eV_per_atom": -0.61, "structure_is_from": "the Materials Project"}, {"formula": "Sn", "share_of_atoms": 0.333}], "energy_above_that_mixture_meV_per_atom": -66}, "measured": ["Measured at an unlisted temperature: a = 6.410 Å (Zeitschrift für Naturforschung B 35, 1341, 1980; COD 7209392). The relaxed volume is 1.4% larger.", "Measured: volume 21.95 Å³/atom (diffraction)."], "structure": {"cell": {"a": 6.439}, "sites": [["Mg", "4a", 0, 0, 0], ["Au", "4c", 0.25, 0.25, 0.25], ["Sn", "4b", 0.5, 0.5, 0.5]], "relaxed_in": "r²SCAN", "before_relaxation": {"source": "a measured one from the Crystallography Open Database", "space_group": "F-43m", "cell": {"a": 6.41}, "sites": [["Mg", "4a", 0, 0, 0], ["Au", "4c", 0.25, 0.25, 0.25], ["Sn", "4b", 0.5, 0.5, 0.5]]}}, "notes_on_the_results": {"notes": ["The relaxed crystal is itself among the listed phases, one from the Materials Project, and the Materials Project or the COD lists a sample in its space group.", "No lower state came from starting with parallel spins."]}, "run_times": {"relaxation_and_ground_state": ["Our DFT code, r²SCAN single point, 4 runs (3 atoms): from 1 s (8×8×8 k-mesh, light settings) to 7 s (8×8×8 k-mesh, spin-polarised, light settings) on 4 vCPUs, summing to 18 s.", "Our DFT code, r²SCAN relaxation, 2 runs (3 atoms, 4 steps): 12 s (8×8×8 k-mesh) and 24 s (15×15×15 k-mesh) on 4 vCPUs.", "Our DFT code, r²SCAN single point with band energies (3 atoms, 9×9×9 k-mesh, bands at 132 k-points): 6 s on 4 vCPUs (Intel Xeon 6975P-C).", "Our DFT code, r²SCAN single point with density of states (3 atoms, 13×13×13 k-mesh): 11 s on 4 vCPUs (Intel Xeon 6975P-C).", "Our DFT code, r²SCAN+SOC single point with density of states (3 atoms, 13×13×13 k-mesh): 50 s on 4 vCPUs (Intel Xeon Platinum 8488C).", "Together these used 8.1 vCPU-minutes."]}}